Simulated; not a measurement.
{"formula": "Ba4PdIn3", "space_group": "Pmm2", "property": "relaxed structure and formation energy", "method": {"name": "r²SCAN", "program": "dft", "known_error": "On alloys and other crystals with few anions or none in our tests, it missed measured formation enthalpies by 0.05 eV per atom and volumes by 1.5% on average. Its competing phases and elements may have used any of our builds. Put on one zero, their energies agreed within 0.13 meV per atom in nine of ten, but about one magnetic run in fifty ended in another state."}, "notes": ["A learned potential took the relaxation's first steps, and DFT finished it. No distortion of lower symmetry was looked for, except any that an order of spins or orbitals brings, so the crystal may be unstable against one.", "The hull is built from a list of measured and predicted phases of these elements, in the same method. Most of those were relaxed by a learned potential and then loosely by DFT, which in a few left the potential's cell as it was.", "In our tests the cohesive energies of 22 transition metals missed by 0.4 eV per atom on average, and a compound carries its elements' errors in proportion.", "The states at the Fermi level are averaged over about 0.1 eV.", "A label such as Ba1 counts that element's sites, in the structure's order.", "The formation energy is relative to bcc Ba, fcc Pd (ferromagnetic in r²SCAN, unlike the real metal; the moments lower that metal by about 10 meV per Pd atom) and tetragonal In.", "Our list of phases has no other structure of this formula, so none was compared."], "caution": "Some of these results are doubtful; see the notes after them.", "structure": {"cell": {"a": 5.182, "b": 4.874, "c": 12.389}, "sites": [["Ba", "1a", 0, 0, 0], ["Ba", "1b", 0, 0.5, 0.3007], ["Ba", "1c", 0.5, 0, 0.5283], ["Ba", "1d", 0.5, 0.5, 0.7991], ["Pd", "1a", 0, 0, 0.7135], ["In", "1b", 0, 0.5, 0.6098], ["In", "1c", 0.5, 0, 0.2209], ["In", "1d", 0.5, 0.5, 0.0884]], "relaxed_in": "r²SCAN", "before_relaxation": {"source": "a calculated one from the Alexandria database", "space_group": "Pmm2", "cell": {"a": 4.806, "b": 5.063, "c": 12.944}, "sites": [["Ba", "1a", 0, 0, 0], ["Ba", "1b", 0, 0.5, 0.3049], ["Ba", "1c", 0.5, 0, 0.5264], ["Ba", "1d", 0.5, 0.5, 0.7965], ["Pd", "1a", 0, 0, 0.7043], ["In", "1b", 0, 0.5, 0.6031], ["In", "1c", 0.5, 0, 0.2209], ["In", "1d", 0.5, 0.5, 0.0843]]}}, "values": {"formation_energy_eV_per_atom": -0.531, "energy_above_hull_meV_per_atom": 50, "cohesive_energy_eV_per_atom": 2.96, "band_gap_eV": 0.0, "states_at_fermi_level_per_eV_per_atom": 0.87, "unenhanced_sommerfeld_coefficient_mJ_per_K2_per_mol_of_atoms": 2.06, "density_g_per_cm3": 5.31, "volume_Å3_per_atom": 39.12, "magnetic_order": "ferromagnetic", "kind_of_order_is_decided_in_this_method": false, "net_moment_μB_per_formula_unit": 0.74, "dimensions_of_bonding": 3, "is_polar": true, "nearest_neighbours_Å": {"Pd–In": 2.76, "In–In": 2.94, "Ba–Pd": 3.46, "Ba–In": 3.49}, "neighbours": {"Ba1": "1 Pd at 3.55 Å, 6 In (4 at 3.72 and 2 at 3.77 Å) and 6 Ba (4 at 4.34 and 2 at 4.45 Å)", "Ba2": "7 In (6 at 3.69 and 1 at 3.83 Å) and 6 Ba (2 at 4.45 and 4 at 4.54 Å)", "Ba3": "2 Pd at 3.46 Å, 5 In (4 at 3.70 and 1 at 3.81 Å) and 6 Ba (2 at 4.15 and 4 at 4.54 Å)", "Ba4": "3 In (2 at 3.49 and 1 at 3.58 Å), 4 Pd at 3.71 Å and 6 Ba (2 at 4.15 and 4 at 4.34 Å)", "Pd": "2 In at 2.76 Å (124° apart) and 7 Ba (2 at 3.46, 1 at 3.55 and 4 at 3.71 Å)", "In1": "2 Pd at 2.76 Å (124° apart) and 7 Ba (2 at 3.49, 4 at 3.70 and 1 at 3.83 Å)", "In2 and In3": "2 In at 2.94 Å (112° apart) and 7 Ba at 3.58 to 3.81 Å"}, "lowest_mixture_of_other_formulas": [{"formula": "BaIn", "space_group": "Cmcm", "share_of_atoms": 0.625, "formation_energy_eV_per_atom": -0.579, "structure_is_from": "the Materials Project"}, {"formula": "Ba2Pd2In", "space_group": "C2/c", "share_of_atoms": 0.208, "formation_energy_eV_per_atom": -0.656, "structure_is_by_analogy": true}, {"formula": "Ba5Pd2In", "space_group": "I4/mcm", "share_of_atoms": 0.167, "formation_energy_eV_per_atom": -0.494, "structure_is_from": "Alexandria"}], "energy_above_that_mixture_meV_per_atom": 50}, "notes_on_the_results": {"notes": ["The magnetic order is undecided, since no order with opposed spins was tried. DFT often gives a metal weak moments that the real one lacks, so this one's may not be real."]}, "run_times": {"relaxation_and_ground_state": ["The learned potential PET-MAD, first guess at the structure, which DFT may not use (8 atoms): 16 s on 4 vCPUs (AMD EPYC).", "r²SCAN single point, 4 runs (8 atoms): from 17 s (100 k-points, light settings) to 55 s (100 k-points, spin-polarised, light settings) on 4 vCPUs (AMD EPYC), summing to 2.5 min.", "r²SCAN relaxation, 4 runs (8 atoms): from 20 s (144 k-points, 6 steps) to 97 s (288 k-points, spin-polarised, 5 steps) on 16 vCPUs (AMD EPYC), summing to 3.7 min.", "r²SCAN single point with band energies (8 atoms, 288 k-points, bands at 152 k-points, spin-polarised): 56 s on 16 vCPUs (AMD EPYC).", "Together these used 85 vCPU-minutes."]}}